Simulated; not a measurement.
{"formula": "MgRh2Sn", "space_group": "Fm-3m", "property": "Mössbauer parameters", "of": {"nucleus": "119Sn"}, "method": {"name": "r²SCAN", "program": "dft", "known_error": "In our tests its isomer shifts missed 27 measured ones by 0.12 mm/s on average, and its splittings were typically a quarter off, and too large for tin(II)."}, "notes": ["The parameters are for atoms at rest. Velocities are for the γ ray of 23.87 keV.", "The isomer shift is against CaSnO₃ or SnO₂, from the density at the nucleus by a straight line that is fitted to the measured shifts of 27 sites. How well it ranks similar crystals hasn't been tested.", "The values leave out spin–orbit coupling."], "structure": {"cell": {"a": 6.284}, "sites": [["Mg", "4a", 0, 0, 0], ["Rh", "8c", 0.25, 0.25, 0.25], ["Sn", "4b", 0.5, 0.5, 0.5]], "relaxed_in": "r²SCAN", "starting_structure": "a calculated one from the Open Quantum Materials Database"}, "values": {"sites": {"Sn": {"isomer_shift_mm_per_s": 1.23, "quadrupole_splitting_mm_per_s": 0}}}, "ground_state": {"method": "r²SCAN", "program": "dft", "energy_above_hull_meV_per_atom": 0, "magnetic_order": "none"}, "notes_on_the_results": {"notes": ["By Löwdin's projections, Sn's valence shell holds 1.35 s and 3.03 p electrons. These counts move charge from anions to cations, so they compare only between sites with like neighbours, and to about 0.03 electron. In a few test crystals an s electron was worth about +3.6 mm/s of shift, and a p electron −0.4."]}, "run_times": {"this_property": ["r²SCAN single point with electric field gradients, 2 runs (4 atoms): 17 s (19×19×19 k-mesh) and 19 s (25×25×25 k-mesh) on 4 vCPUs (AMD EPYC).", "r²SCAN single point (4 atoms, 15×15×15 k-mesh): 15 s on 4 vCPUs (AMD EPYC).", "Together these used 3.4 vCPU-minutes."]}}